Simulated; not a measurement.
{"formula": "Cu6Zn5Ga", "space_group": "Cmmm", "property": "Bader charges", "method": {"name": "r²SCAN, with Bader's analysis of the density", "program": "our DFT code", "known_error": "In our tests on over 100 crystals, our DFT code's and VASP's mean charges of an element differed by 0.01 e in the median, and by about 0.3 e at most, in perchlorates, where our DFT code's match a calculation with all the electrons."}, "notes": ["A Bader charge is not an oxidation state: in a salt it's usually smaller, and in an alloy it also counts how the atoms share the space.", "Our own script averages the atoms' charges, and gives any maximum of the density on a bond between two like atoms of a non-metal or metalloid to those atoms.", "Electrons between the atoms, as in an electride, count as an atom's unless the density has a maximum there."], "structure": {"cell": {"a": 4.14, "b": 12.425, "c": 5.845}, "sites": [["Cu", "4k", 0, 0, 0.2511], ["Cu", "8n", 0, 0.3339, 0.2489], ["Zn", "2b", 0.5, 0, 0], ["Zn", "4i", 0, 0.167, 0], ["Zn", "4j", 0, 0.1691, 0.5], ["Ga", "2c", 0.5, 0, 0.5]], "relaxed_in": "r²SCAN", "starting_structure": "a calculated one from the Alexandria database"}, "values": {"mean_charges_e": {"Cu": -0.18, "Zn": 0.18, "Ga": 0.14}, "mean_basin_volumes_Å3": {"Cu": 12.7, "Zn": 12.2, "Ga": 13.4}}, "ground_state": {"method": "r²SCAN", "program": "our DFT code", "energy_above_hull_meV_per_atom": 13, "magnetic_order": "none"}, "run_times": {"this_property": ["Our DFT code, r²SCAN single point with Bader charges (12 atoms, 576 k-points): 55 s on 4 vCPUs (AMD EPYC)."]}}